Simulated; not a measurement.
{"formula": "CrMnFe", "space_group": "P3m1", "property": "relaxed structure and formation energy", "method": {"name": "r²SCAN", "program": "dft", "known_error": "On magnetic metals in our tests, it missed measured formation enthalpies by 0.08 eV per atom and volumes by 2% on average. Its competing phases and elements may have used any of our builds. Put on one zero, their energies agreed within 0.13 meV per atom in nine of ten, but about one magnetic run in fifty ended in another state."}, "notes": ["A learned potential took the relaxation's first steps, and DFT finished it. No distortion of lower symmetry was looked for, except any that an order of spins or orbitals brings, so the crystal may be unstable against one.", "The hull is built from a list of measured and predicted phases of these elements, in the same method. Most of those were relaxed by a learned potential and then loosely by DFT, which in a few left the potential's cell as it was.", "In our tests the cohesive energies of 22 transition metals missed by 0.4 eV per atom on average, and a compound carries its elements' errors in proportion.", "The states at the Fermi level are averaged over about 0.1 eV.", "Our list of phases has no other structure of this formula, so none was compared.", "r²SCAN puts the magnetic metals Cr, Fe and Co too low in energy beside many of their compounds, so one that has been made can seem unstable, most of all where that element is among its competing phases. In our tests, the formation energies of CoSb, Co₂P, Zr₂Co, HfCo₂, FeGe, FeSi and Cr₃Si lay about 0.1 to 0.2 eV per atom above measured ones, but those of Pt's alloys with Cr or Fe (CrPt₃, FePt, FePt₃ and Fe₃Pt) lay about as far below.", "r²SCAN can give a metal moments that are too large, or that the real one lacks, and can choose the wrong order.", "r²SCAN's large moments on Mn made several metals' volumes over 5% too large in our tests."], "values": {"formation_energy_eV_per_atom": 0.186, "energy_above_hull_meV_per_atom": 186, "cohesive_energy_eV_per_atom": 3.61, "band_gap_eV": 0.0, "states_at_fermi_level_per_eV_per_atom": 0.66, "unenhanced_sommerfeld_coefficient_mJ_per_K2_per_mol_of_atoms": 1.56, "density_g_per_cm3": 7.26, "volume_Å3_per_atom": 12.42, "magnetic_order": "ferrimagnetic", "kind_of_order_is_decided_in_this_method": true, "net_moment_μB_per_formula_unit": 3.67, "dimensions_of_bonding": 3, "is_polar": true, "nearest_neighbours_Å": {"Cr–Fe": 2.47, "Cr–Mn": 2.5}, "neighbours": {"Cr": "6 Fe (3 at 2.47 and 3 at 2.97 Å), 6 Mn (3 at 2.50 and 3 at 2.93 Å) and 2 Cr at 2.59 Å", "Mn": "6 Cr (3 at 2.50 and 3 at 2.93 Å), 6 Fe (3 at 2.55 and 3 at 2.85 Å) and 2 Mn at 2.59 Å", "Fe": "6 Cr (3 at 2.47 and 3 at 2.97 Å), 6 Mn (3 at 2.55 and 3 at 2.85 Å) and 2 Fe at 2.59 Å"}, "lowest_mixture_of_other_formulas": [{"formula": "Cr", "share_of_atoms": 0.333}, {"formula": "Fe", "share_of_atoms": 0.333}, {"formula": "Mn", "share_of_atoms": 0.333}], "energy_above_that_mixture_meV_per_atom": 186}, "structure": {"cell": {"a": 4.072, "c": 2.594}, "sites": [["Cr", "1a", 0, 0, 0], ["Mn", "1b", "1/3", "2/3", 0.3232], ["Fe", "1c", "2/3", "1/3", 0.7022]], "relaxed_in": "r²SCAN", "before_relaxation": {"source": "a calculated one from the Alexandria database", "space_group": "P3m1", "cell": {"a": 4.015, "c": 2.44}, "sites": [["Cr", "1a", 0, 0, 0], ["Mn", "1b", "1/3", "2/3", 0.3074], ["Fe", "1c", "2/3", "1/3", 0.6749]]}}, "notes_on_the_results": {"notes": ["The formation energy is relative to antiferromagnetic bcc Cr, antiferromagnetic δ-Mn (lower in r²SCAN than its usual form) and ferromagnetic bcc Fe."]}, "run_times": {"relaxation_and_ground_state": ["The learned potential PET-OMat, first guess at the structure, which DFT may not use (3 atoms): 10 s on 4 vCPUs (AMD EPYC).", "r²SCAN single point, 2 runs (3 atoms, spin-polarised): 19 s (832 k-points, light settings) and 31 s (288 k-points) on 4 vCPUs (Intel Xeon).", "r²SCAN relaxation, 3 runs (3 atoms, spin-polarised): from 20 s (1,125 k-points, 2 steps) to 63 s (1,050 k-points, 14 steps) on 4 vCPUs (Intel Xeon), summing to 2.0 min.", "r²SCAN relaxation, 6 runs (spin-polarised): from 11 s (6 atoms, 480 k-points, 3 steps) to 39 s (3 atoms, 6,400 k-points, 5 steps) on 16 vCPUs (Intel Xeon), summing to 2.3 min.", "r²SCAN single point, 22 runs (spin-polarised, light settings): from 11 s (6 atoms, 525 k-points) to 55 s (6 atoms, 576 k-points) on 4 vCPUs (Intel Xeon), summing to 7.3 min.", "r²SCAN single point with band energies (3 atoms, 6,400 k-points, bands at 665 k-points, spin-polarised): 27 s on 16 vCPUs (Intel Xeon).", "Together these used 86 vCPU-minutes."]}}